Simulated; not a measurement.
{"formula": "Ni2Co3S8", "space_group": "P6_3mc", "property": "magnetic moments under pressure", "method": {"name": "r²SCAN, from cells of slightly less and more volume with the shape and atoms relaxed, at 0 K", "program": "dft", "known_error": "In our tests of r²SCAN on three strongly magnetic metals, the net moment's fall with pressure was within 12% of the measured one in two of them, but three times too small in YFe₂, and in 29 crystals whose d ln m/d ln V was 1 or more, another meta-GGA found no magnetic order in half, and typically differed by a factor of two in the rest."}, "caution": "The crystal's structure or ground state is in some doubt; see the notes after the results.", "values": {"log_moment_slope_with_log_volume": null, "hydrostatic_bulk_modulus_GPa": 106}, "structure": {"cell": {"a": 6.59, "c": 10.323}, "sites": [["Ni", "2b", "1/3", "2/3", 0], ["Ni", "2b", "1/3", "2/3", 0.4015], ["Co", "6c", 0.166, 0.834, 0.6874], ["S", "2a", 0, 0, 0.0741], ["S", "2b", "1/3", "2/3", 0.7942], ["S", "6c", 0.1568, 0.8432, 0.3055], ["S", "6c", 0.4867, 0.5133, 0.5586]], "relaxed_in": "r²SCAN", "starting_structure": "a calculated one from the Alexandria database"}, "ground_state": {"method": "r²SCAN", "program": "dft", "energy_above_hull_meV_per_atom": 98, "magnetic_order": "antiferromagnetic", "kind_of_order_is_decided_in_this_method": false}, "notes_on_the_results": {"notes": ["With 2% less and more volume (steps of 0.02 in ln V), and the shape and atoms relaxed, in the same magnetic order, the pressure changes by +2.23 and −1.99 GPa, which is a bulk modulus of 106 GPa. Each 1% of volume changes a by 0.28% and c by 0.43%.", "The moments are lost when squeezed, so no slope is given. From the squeezed cell to the stretched one, the integral of the spin density's size is 0.000, 0.054 and 0.085 μB per atom.", "The remaining notes are on the crystal's structure and ground state.", "The magnetic order is undecided, since the lowest states are too close to rank with confidence. DFT often gives a metal weak moments that the real one lacks, so this one's may not be real."]}, "run_times": {"this_property": ["r²SCAN relaxation in a fixed cell, 6 runs (26 atoms, 320 k-points, spin-polarised): from 59 s (2 steps) to 4.3 min (5 steps) on 16 vCPUs, summing to 17 min."]}}